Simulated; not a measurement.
{"material": "amorphous SiO₂/largely crystalline HfO₂ with an oxide layer of 75% Ta and 25% Al", "family": "dipole layers between amorphous silica and largely crystalline hafnia", "design": {"dopant": "Al", "codopant": "Ta", "share": 75}, "added_cations_1e14_per_cm2": {"Al": 1.81, "Ta": 5.44}, "method": "Learned potentials made this structure. NEP89 quenched the two films, and PET-MAD relaxed them, and then, with every mass set to 25 u, melted the middle of the stack at 5000 K, held it at 3200 K for 4.5 ps, cooled it to 1400 K in 9 ps and then to 100 K, and relaxed it. r²SCAN at 500 eV (PAW, Γ point, dipole correction) then relaxed it for up to 12 steps, towards 0.12 eV/Å. Atoms tagged 0 stayed where the potentials put them, and those tagged 2 moved as one body. The undoped stacks' and crystalline oxides' values were calculated beforehand in the DFT code, with the same PAW files. A threshold shift is the vacuum step of a blank, which is the same stack with a layer of HfO₂, less this stack's.", "check_against_measurements": "This method missed its check: for six elements, differences between mean shifts were 0.32 V off, where 0.25 was allowed and predicting no change gives 0.44. That supports a large change's direction, and not its size. The other quantities are unchecked. Measured with Al alone, in other stacks: +40 mV for each 10¹⁴/cm² (Suarez-Segovia et al., IEEE Electron Device Letters), and +0.12 V for 0.56 nm of its oxide (Zheng et al., IEEE Transactions on Electron Devices, 2022).", "limits": "There is no silicon channel, gate metal or fixed charge, and the layer was put at the interface by hand. The potentials have no explicit long-range electrostatics. PET-MAD's energies favour large dipoles more than r²SCAN's do, so it probably exaggerates differences between layers. The slab's free faces can set its gap. The melt's height is fixed by an assumed volume for each oxide, which the added thickness mostly repeats.", "note": "This is one small glass. Its step scatters from glass to glass by 0.6 to 1.2 V, depending on the layer, so only the mean of many is a prediction. A state's shares are as the DFT code divides it among the atoms, and another division would give other shares.", "zero_of_the_shifts": "The blank only adds HfO₂ to HfO₂, which should shift nothing, yet its vacuum step lies 0.26 ± 0.05 V from that of the stack with no layer, for an unknown cause. So the zero of these shifts is unsure by about that much, and those from the blank were mostly more negative than the measured ones.", "threshold_shift_of_all_cells_V": {"mean": 0.017, "standard_error": 0.079, "cells": 126, "mean_from_the_stack_with_no_layer": 0.278}, "r2SCAN": {"vacuum_step_hafnia_less_silica_eV": -2.031, "slab_gap_eV": 3.762, "highest_filled_state_shares": {"O": 0.95, "Si": 0.01, "Hf": 0.02, "Ta": 0.0, "Al": 0.02}, "lowest_empty_state_shares": {"O": 0.36, "Si": 0.0, "Hf": 0.16, "Ta": 0.48, "Al": 0.0}, "threshold_shift_V": 1.284, "largest_force_left_eV_per_angstrom": 0.079, "dopants": {"Al": {"effective_coordination_number": 3.94, "oxygen_bond_angstrom": 1.762, "share_of_its_oxygens_on_Si": 0.5, "share_of_its_oxygens_on_Hf": 0.38}, "Ta": {"effective_coordination_number": 4.76, "oxygen_bond_angstrom": 1.924, "share_of_its_oxygens_on_Si": 0.25, "share_of_its_oxygens_on_Hf": 0.46}}, "Si_O_Si_bridges": 42, "oxygens_on_one_Si": 12, "O_O_bonds": 0}, "structure_from_the_learned_potentials": {"cell_angstrom": [10.5, 10.5, 29.0], "elements": "O Si Si O Si Si O O O O O O O O Si Si O Si O O Si O Si O O O O O O O O O Si Si Si Si O Si O O O O O O O O O Si Si Si O O Si O Si Si Si O O Si O Si O O O O O O O O Si O O O O Hf O Hf Hf O O Hf O O Hf O O O O O O O O O Hf O O O O Hf Hf O Hf Hf Hf O O Hf O Hf O O Hf Hf Hf O Hf O Hf Hf O Hf O O O O O O O O O O O O Hf O O Hf O O Hf Hf O O O O O O Ta O Ta O O O Al Al O Ta O Ta O O O Ta O O O O Ta O", "tags": "00111101010010011110101010000111100000111001111110000100010111100000100121211221211121122222111212121221122221222221121211111112212111122221121211111111111111111111111111", "positions_angstrom": [[3.792, 8.636, 7.482], [7.759, 6.128, 5.749], [9.819, 1.371, 9.375], [8.293, 9.316, 11.588], [0.192, 8.725, 8.852], [3.018, 8.757, 10.255], [2.529, 9.743, 5.553], [4.592, 4.877, 9.67], [0.84, 8.974, 7.356], [9.692, 7.415, 8.817], [9.82, 1.981, 7.884], [0.315, 0.647, 5.864], [1.51, 8.336, 9.777], [5.934, 2.507, 5.458], [5.158, 8.145, 8.223], [6.779, 9.784, 11.422], [9.653, 4.21, 11.834], [3.206, 1.061, 8.898], [10.234, 1.044, 14.571], [5.305, 6.587, 7.841], [1.798, 2.403, 11.051], [7.894, 6.068, 7.36], [5.524, 3.859, 10.602], [7.062, 10.428, 5.413], [5.994, 2.529, 9.842], [6.581, 5.103, 5.301], [7.075, 1.338, 7.61], [5.059, 8.904, 5.175], [7.426, 7.683, 5.34], [4.452, 8.09, 9.702], [3.178, 8.475, 11.842], [6.392, 10.435, 9.92], [8.532, 3.827, 10.703], [0.003, 4.905, 5.888], [1.467, 10.311, 6.637], [2.9, 5.617, 5.682], [6.392, 8.9, 7.48], [5.436, 4.038, 5.766], [2.236, 0.508, 14.634], [4.158, 6.136, 12.352], [8.641, 2.233, 10.195], [0.161, 3.307, 5.734], [8.515, 2.015, 5.562], [7.024, 4.322, 11.13], [0.49, 9.801, 12.786], [0.592, 1.959, 10.12], [5.81, 8.532, 11.9], [6.438, 1.196, 13.892], [6.087, 1.238, 8.918], [7.073, 1.446, 5.992], [10.377, 5.223, 7.486], [4.625, 1.343, 8.19], [3.629, 8.592, 5.846], [8.857, 4.858, 9.501], [6.535, 8.962, 5.841], [9.963, 1.967, 6.264], [4.356, 5.309, 8.105], [3.024, 2.24, 9.982], [9.2, 5.596, 5.166], [1.007, 0.59, 13.593], [3.184, 10.298, 9.888], [4.484, 7.738, 12.475], [9.968, 10.198, 9.288], [1.372, 5.433, 5.214], [4.016, 4.548, 5.095], [2.956, 5.472, 7.307], [5.168, 4.098, 7.381], [2.117, 0.875, 7.711], [6.638, 2.789, 13.794], [3.246, 7.139, 5.274], [9.157, 5.873, 8.339], [6.588, 0.527, 12.469], [4.266, 7.546, 23.905], [9.917, 7.149, 12.364], [0.768, 10.36, 23.86], [6.055, 0.385, 19.896], [4.114, 1.279, 19.639], [0.768, 3.74, 22.37], [4.268, 8.992, 22.383], [5.991, 4.107, 18.28], [6.02, 5.155, 21.889], [2.5, 5.081, 19.709], [7.754, 4.098, 20.181], [5.294, 5.21, 14.93], [4.267, 3.739, 22.373], [4.053, 1.555, 16.701], [7.584, 3.475, 16.305], [6.02, 10.405, 21.899], [0.767, 5.106, 23.845], [7.766, 10.359, 23.86], [7.77, 5.107, 23.846], [2.518, 5.154, 21.89], [6.085, 6.983, 18.211], [9.336, 7.059, 17.807], [2.49, 10.487, 19.848], [7.765, 2.302, 23.901], [6.205, 1.525, 18.042], [7.765, 7.546, 23.904], [7.796, 1.527, 19.997], [6.017, 6.402, 23.475], [7.673, 8.22, 18.686], [4.266, 2.3, 23.904], [0.768, 8.994, 22.386], [9.257, 0.104, 16.001], [7.841, 2.947, 18.326], [2.518, 2.625, 22.088], [9.518, 7.879, 22.094], [7.768, 8.993, 22.384], [9.516, 10.406, 21.904], [6.037, 5.477, 19.755], [6.017, 7.879, 22.092], [2.517, 10.406, 21.901], [9.517, 6.4, 23.476], [9.516, 1.158, 23.484], [2.517, 6.401, 23.475], [0.891, 1.155, 19.66], [9.567, 5.33, 19.676], [0.768, 2.302, 23.9], [9.535, 0.528, 19.81], [6.017, 1.154, 23.482], [4.067, 6.486, 19.676], [4.32, 8.073, 18.424], [4.213, 9.233, 20.249], [3.824, 6.701, 16.855], [0.74, 4.209, 20.306], [8.397, 4.978, 13.872], [9.092, 1.203, 17.724], [9.517, 2.627, 22.09], [4.272, 10.358, 23.857], [7.866, 6.594, 19.942], [4.269, 5.105, 23.846], [7.868, 9.138, 16.793], [5.901, 9.562, 18.423], [0.996, 9.037, 20.246], [5.741, 0.197, 16.536], [9.518, 5.154, 21.888], [6.016, 2.626, 22.089], [7.766, 3.741, 22.371], [2.518, 7.88, 22.093], [4.303, 3.974, 20.251], [4.371, 2.848, 18.343], [2.517, 1.156, 23.483], [7.561, 9.419, 20.308], [0.768, 7.546, 23.904], [0.053, 8.957, 16.596], [1.507, 5.34, 13.47], [10.075, 6.351, 15.024], [1.593, 1.631, 12.45], [0.601, 8.28, 18.411], [8.984, 8.878, 14.459], [5.201, 7.029, 15.687], [4.965, 8.874, 16.393], [2.409, 9.063, 18.202], [2.787, 3.953, 18.132], [9.545, 8.867, 12.716], [3.462, 1.649, 14.987], [7.33, 0.661, 15.203], [8.983, 7.556, 15.871], [4.649, 3.583, 11.924], [10.167, 5.549, 13.168], [3.318, 3.251, 14.253], [9.534, 9.263, 18.914], [5.005, 0.805, 14.553], [3.218, 4.498, 12.852], [2.04, 3.946, 11.472], [9.398, 4.138, 18.202], [7.238, 6.709, 15.694], [0.971, 6.522, 19.096], [6.995, 4.324, 14.823], [4.629, 7.83, 14.096]]}, "structure_after_r2SCAN": {"cell_angstrom": [10.5, 10.5, 29.0], "elements": "O Si Si O Si Si O O O O O O O O Si Si O Si O O Si O Si O O O O O O O O O Si Si Si Si O Si O O O O O O O O O Si Si Si O O Si O Si Si Si O O Si O Si O O O O O O O O Si O O O O Hf O Hf Hf O O Hf O O Hf O O O O O O O O O Hf O O O O Hf Hf O Hf Hf Hf O O Hf O Hf O O Hf Hf Hf O Hf O Hf Hf O Hf O O O O O O O O O O O O Hf O O Hf O O Hf Hf O O O O O O Ta O Ta O O O Al Al O Ta O Ta O O O Ta O O O O Ta O", "tags": "00111101010010011110101010000111100000111001111110000100010111100000100121211221211121122222111212121221122221222221121211111112212111122221121211111111111111111111111111", "positions_angstrom": [[3.792, 8.636, 7.482], [7.759, 6.128, 5.749], [9.817, 1.4, 9.386], [8.277, 9.575, 11.559], [0.194, 8.742, 8.851], [3.024, 8.843, 10.248], [2.529, 9.743, 5.553], [4.568, 4.927, 9.673], [0.84, 8.974, 7.356], [9.703, 7.419, 8.824], [9.82, 1.981, 7.884], [0.315, 0.647, 5.864], [1.525, 8.386, 9.777], [5.934, 2.507, 5.458], [5.158, 8.145, 8.223], [6.749, 9.971, 11.406], [9.57, 4.368, 11.889], [3.198, 1.114, 8.883], [10.221, 1.441, 14.397], [5.305, 6.587, 7.841], [1.808, 2.597, 10.943], [7.894, 6.068, 7.36], [5.488, 3.908, 10.594], [7.062, 10.428, 5.413], [5.965, 2.582, 9.831], [6.581, 5.103, 5.301], [7.075, 1.338, 7.61], [5.059, 8.904, 5.175], [7.426, 7.683, 5.34], [4.464, 8.169, 9.712], [3.17, 8.605, 11.845], [6.373, 10.505, 9.887], [8.507, 3.887, 10.728], [0.003, 4.905, 5.888], [1.467, 10.311, 6.637], [2.9, 5.617, 5.682], [6.392, 8.9, 7.48], [5.436, 4.038, 5.766], [2.186, 0.806, 14.618], [4.203, 6.303, 12.369], [8.655, 2.288, 10.235], [0.161, 3.307, 5.734], [8.515, 2.015, 5.562], [6.983, 4.376, 11.11], [0.507, 10.109, 12.698], [0.59, 1.991, 10.129], [5.816, 8.712, 11.918], [6.354, 1.573, 13.725], [6.077, 1.294, 8.9], [7.073, 1.446, 5.992], [10.377, 5.223, 7.486], [4.625, 1.343, 8.19], [3.629, 8.592, 5.846], [8.853, 4.869, 9.502], [6.535, 8.962, 5.841], [9.963, 1.967, 6.264], [4.356, 5.309, 8.105], [3.006, 2.378, 9.866], [9.2, 5.596, 5.166], [1.021, 0.896, 13.506], [3.17, 10.398, 9.926], [4.491, 7.92, 12.487], [9.982, 10.222, 9.298], [1.372, 5.433, 5.214], [4.016, 4.548, 5.095], [2.956, 5.472, 7.307], [5.168, 4.098, 7.381], [2.117, 0.875, 7.711], [6.553, 3.164, 13.603], [3.246, 7.139, 5.274], [9.157, 5.873, 8.339], [6.504, 0.776, 12.374], [4.144, 8.297, 23.722], [9.926, 7.442, 12.254], [0.647, 11.111, 23.677], [5.968, 1.051, 19.706], [4.032, 1.97, 19.471], [0.646, 4.492, 22.187], [4.147, 9.743, 22.2], [5.909, 4.689, 18.079], [5.898, 5.906, 21.705], [2.412, 5.728, 19.505], [7.646, 4.771, 19.99], [5.241, 5.581, 15.108], [4.145, 4.491, 22.189], [3.974, 2.031, 16.594], [7.564, 3.905, 16.098], [5.898, 11.156, 21.715], [0.645, 5.857, 23.662], [7.644, 11.111, 23.676], [7.648, 5.858, 23.662], [2.396, 5.905, 21.706], [5.946, 7.572, 17.96], [9.25, 7.615, 17.728], [2.38, 11.22, 19.661], [7.643, 3.053, 23.718], [6.158, 2.084, 17.839], [7.643, 8.298, 23.72], [7.726, 2.188, 19.818], [5.895, 7.153, 23.292], [7.553, 8.84, 18.535], [4.144, 3.051, 23.72], [0.646, 9.745, 22.202], [9.186, 0.608, 15.838], [7.75, 3.55, 18.152], [2.397, 3.377, 21.904], [9.396, 8.63, 21.91], [7.646, 9.744, 22.2], [9.395, 11.157, 21.72], [5.899, 6.091, 19.554], [5.895, 8.63, 21.909], [2.395, 11.158, 21.717], [9.395, 7.152, 23.292], [9.394, 1.91, 23.301], [2.395, 7.153, 23.292], [0.776, 1.862, 19.457], [9.433, 5.994, 19.455], [0.646, 3.053, 23.716], [9.449, 1.147, 19.597], [5.895, 1.906, 23.298], [3.988, 7.16, 19.553], [4.155, 8.733, 18.29], [4.072, 9.939, 20.08], [3.631, 7.257, 16.845], [0.625, 4.931, 20.112], [8.175, 5.512, 13.686], [9.02, 1.751, 17.545], [9.395, 3.378, 21.906], [4.15, 11.109, 23.674], [7.689, 7.251, 19.784], [4.147, 5.857, 23.662], [7.75, 9.704, 16.639], [5.786, 10.138, 18.302], [0.859, 9.789, 20.071], [5.75, 0.649, 16.392], [9.396, 5.905, 21.704], [5.894, 3.378, 21.905], [7.644, 4.492, 22.187], [2.396, 8.631, 21.91], [4.216, 4.661, 20.055], [4.272, 3.451, 18.094], [2.396, 1.908, 23.299], [7.464, 10.107, 20.125], [0.646, 8.297, 23.721], [-0.044, 9.477, 16.453], [1.409, 5.565, 13.335], [9.966, 6.706, 14.936], [1.717, 1.908, 12.402], [0.517, 8.928, 18.26], [8.96, 9.276, 14.337], [5.127, 7.437, 15.774], [4.864, 9.38, 16.271], [2.302, 9.764, 18.045], [2.689, 4.549, 17.955], [9.568, 9.163, 12.63], [3.381, 2.002, 14.903], [7.299, 1.102, 15.009], [8.924, 7.988, 15.749], [4.552, 3.68, 11.891], [10.064, 5.85, 13.097], [3.235, 3.615, 14.212], [9.406, 9.848, 18.745], [4.943, 1.225, 14.448], [3.119, 4.723, 12.716], [1.984, 4.174, 11.283], [9.29, 4.759, 18.014], [7.193, 7.238, 15.624], [0.954, 7.201, 18.911], [6.862, 4.701, 14.645], [4.601, 8.078, 14.098]]}, "run_times": ["melt and quench of 2 cells with the learned potential PET-MAD, 64 runs (170 atoms): 2,696 to 5,265 s each on 4 vCPUs (AMD EPYC, Intel Xeon).", "r²SCAN relaxation, 128 runs (170 atoms): 122 to 1,030 s each on 16 vCPUs (AMD EPYC, Intel Xeon).", "HSE06 single point, 4 runs (170 atoms): 577 to 1,175 s each on 16 vCPUs (Intel Xeon)."]}